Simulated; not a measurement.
{"formula": "HfZrO4", "space_group": "P2_1", "property": "core-level binding energy in X-ray photoemission", "of": {"line": "Hf 4f7/2"}, "method": {"name": "HSE06 without the valence electrons' spin–orbit coupling, with a core electron taken out of one atom in a supercell of 48 atoms, and the valence electrons relaxed (ΔSCF)", "program": "dft", "known_error": "In our tests without moments, this calculation in HSE06 put 15 measured lines of elements past Ti too low by 0.4 to 2.8 eV, so only differences between one element's crystals should be set against measurements."}, "notes": ["The hole leaves the supercell charged. The DFT code adds 0.52 eV for its periodic images, with the electrons' permittivity of 4.8 to 5.0 that it gives in r²SCAN.", "Counted from the valence band's top, an energy tells as much of that top as of the atom's charge, and a spectrum that is counted from the Fermi level would lie higher.", "The energies are the calculation's own, with no measured line to set their scale. In the supercell, the DFT code's search for a lower state of the electrons was off. Satellites, vibrations and surfaces are left out.", "The remaining notes are on the crystal's structure and ground state.", "The gap in r²SCAN is typically 20 to 30% too narrow, by our tests."], "values": {"binding_energy_from_the_valence_band_top_eV": 13.63, "counted_from": "the valence band's top"}, "structure": {"cell": {"a": 5.051, "b": 5.078, "c": 5.267, "beta": 90.03}, "sites": [["Hf", "2a", 0.2324, 0, 0.032], ["Zr", "2a", 0.2341, 0.5011, 0.4687], ["O", "2a", 0.0367, 0.2498, 0.7327], ["O", "2a", 0.0386, 0.7501, 0.7709], ["O", "2a", 0.428, 0.1387, 0.3662], ["O", "2a", 0.4338, 0.6433, 0.133]], "relaxed_in": "r²SCAN", "starting_structure": "an ordered model of a disordered alloy, made by putting other elements into a structure from the Materials Project or the Crystallography Open Database and relaxing it with the learned potential PET-OMat"}, "ground_state": {"method": "r²SCAN", "program": "dft", "energy_above_hull_meV_per_atom": 19, "magnetic_order": "none"}, "notes_on_the_results": {"notes": ["The same calculation in plain r²SCAN gives 14.91 eV. Part of that difference is the core's own, and alike in all of the element's crystals."]}, "run_times": {"this_property": ["HSE06 single point (12 atoms, 32 k-points): 19 s on 16 vCPUs (AMD EPYC).", "r²SCAN DFPT permittivity and Born charges with their ground state (12 atoms, 90 k-points, 90-point k-mesh for the density and further k-points of its own for the field's response): 8 s on 16 vCPUs (AMD EPYC).", "pydefect, image-charge correction: 2 s on 4 vCPUs (AMD EPYC).", "HSE06 ΔSCF core-level binding energy from a ground state and a spin-polarised core-hole run (48 atoms, 2×2×2 k-mesh): 22 min on 16 vCPUs (AMD EPYC).", "r²SCAN single point (12 atoms, 32 k-points): 10 s on 4 vCPUs (AMD EPYC).", "r²SCAN ΔSCF core-level binding energy from a ground state and a spin-polarised core-hole run (48 atoms, 2×2×2 k-mesh): 44 s on 16 vCPUs (AMD EPYC).", "Together these used 6.2 vCPU-hours."]}}